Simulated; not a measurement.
{"fragment": "CH3", "formula": "CH3", "covered_by": "I*, 7 in the cell, or 5.6 a nm²", "face": "tetragonal MoSi₂(112)", "about": "Part of a network of reactions for the thermal atomic layer deposition of MoSi2 on itself. The slab was cut from the crystal at rev-vdW-DF2's lattice (a = 3.215, c = 7.867 Å), and is 8.3 Å thick, with its lowest 57% of atoms held and Si outermost. In rev-vdW-DF2 it had the lowest surface energy of 19 endings of 9 low-index faces that aren't polar, each in its smallest cell, at chemical potentials midway between those of the film's equilibria with its two neighbouring solids. In rev-vdW-DF2's tests of this slab with Cl, CO and an adatom, a finer k-mesh than the energies' moved an energy of adsorption by up to 0.02 eV (1.8%), a wider cell (where the site was the same) by 0.03 eV (2.3%), and more held layers by 0.09 eV (7.4%), where the percentages are of those energies' mean size. Its outer atoms shift off their symmetric places, in patterns that lie within 0.02 eV a cell of one another. The film is taken to be this form of the crystal, though it may grow in another, or be amorphous.", "method": "Plane-wave PAW DFT in our DFT code. rev-vdW-DF2 made the structures and vibrations, from starts that learned potentials proposed, and r²SCAN+rVV10, optB88-vdW and RPBE are single points on those structures. optB88-vdW is close kin to rev-vdW-DF2, so their agreement shows little. RPBE has no dispersion, so it binds large fragments too weakly, to the slab and to each other. A star marks what is adsorbed. Energies are electronic, with no zero-point energy unless they say so. PET-MAD ran with D3 dispersion. The slab is Mo24Si60, with its lowest 48 atoms held, in a cell of 1.24 nm² by 25 Å, with a dipole correction. Its k-mesh is 2×2 shifted for structures and 3×3 for energies, which are extrapolated from a Gaussian smearing of 0.2 eV. Each energy had a search for lower electronic states. rev-vdW-DF2's also tested for a magnet, and the other methods have spin only where it found one. In a bond or a structure the slab's atoms are marked (s) and the layer's (l), and z is from the slab's highest atom under the layer alone. Atoms count as bonded within 1.22 times the sum of their covalent radii plus 0.1 Å, and hollows of different stacking aren't told apart. Wavenumbers are with the slab held still, so by the reduced mass the stretch of a bond to one of its atoms is too low, by up to about half where that atom is much the lighter. The layer is held still too, so the stretch of a heavy atom's bond to one of its light atoms can be several times too low. The layer's copies are spectators, and whatever the equation names is added to them. Every structure has that same count, which stay whole on the slab but are arranged anew, and its energy is taken against the layer alone, as its own search arranged it, which needn't be the lowest way. What is added can squeeze the spectators into the rest of a small cell, which can cost more than on a wide face at this coverage. Only a metal atom that is added, bare or in a complex, may bond to spectators, and not if one of its ligands is their like. Any other bond to one counts as another species, and so as another step. Whether such a layer would form, or last at a process's temperature, isn't tested here.", "the_layer_alone_in_rev-vdW-DF2": {"copies_by_their_bonds": {"I to 1 Si": 6, "I to 1 Mo and 2 Si": 1}, "it_rebuilds_the_face": "It moves atoms of the slab by up to about 1.0 Å."}, "known_errors": ["Against 9 binding energies of H, O and small molecules on Ru, Rh and Ir, derived from measurements, the mean absolute error was 0.33 eV (29% of the mean size) in rev-vdW-DF2, 0.49 (43%) in r²SCAN+rVV10, 0.33 (29%) in optB88-vdW and 0.29 (25%) in RPBE. In rev-vdW-DF2, all of them were too strong. RPBE's error is mostly that of NH₃ and two alkanes, which it binds too weakly or not at all. In rev-vdW-DF2, 7 differences between them of over 0.2 eV (0.61 on average) were 25% off, and 100% had the right sign. So rev-vdW-DF2 missed our pass mark (0.2 eV and 25%, with differences under 50% off and 85% right in sign). Trends between faces are barely tested. No measured case had a halogen, a precursor or a large ligand, or was on Mo or a compound.", "That check is of clean faces. Among spectators only two values were checked, water's binding among O on Ru and CO's barrier to burning among O on Rh (with 0.44 of a layer, against the measured 0.5), and the mean absolute error was 0.18 eV (20% of the mean size) in rev-vdW-DF2, 0.33 (37%) in r²SCAN+rVV10, 0.18 (21%) in optB88-vdW and 0.27 (30%) in RPBE. These are too few for a pass.", "A lower arrangement may exist. A fragment that is no step's reactant has seldom had such a start.", "Of 161 random states and tops on covered faces, a search twice as long from another seed found one lower by over 0.1 eV for 29 (18%), by 1.12 eV at most, and only a higher one for 25. It found one for 1 of the 2 that had none.", "In 14 random cases with no spin in the narrower cells, VASP's r²SCAN+rVV10 gave the saddles' heights over their two ends within 0.008 eV of this program's on average (1.0% of their mean size), and 0.04 eV at worst."], "search": "The learned potential PET-MAD relaxed 124 starts, and then 64 changes to the lowest. Some were set aside, as one of the slab's atoms left its site (21 starts); it bonded to a spectator (20 starts); a spectator rose out of contact with the slab (1 start). Another learned potential relaxed the lowest again. DFT relaxed 5 of the proposed structures.", "reaction": "CH3(g) → CH3*", "its_energy_eV": {"covered": {"rev-vdW-DF2": -2.07, "r²SCAN+rVV10": -2.02, "optB88-vdW": -2.03, "RPBE": -1.18, "range": "0.89 eV, 49% of their mean size (0.05 eV without RPBE)", "signs": "agree"}, "clean": {"rev-vdW-DF2": -2.84, "r²SCAN+rVV10": -2.8, "optB88-vdW": -2.82, "RPBE": -2.48}}, "rise_from_the_clean_face_eV": {"rev-vdW-DF2": 0.77, "r²SCAN+rVV10": 0.78, "optB88-vdW": 0.79, "RPBE": 1.31, "range": "0.54 eV, 59% of their mean size (0.02 eV without RPBE)", "signs": "agree"}, "in_rev-vdW-DF2": {"bonded": "C to 1 Si", "bonded_on_the_clean_face": "C to 1 Si", "bonds_to_the_slab_Å": {"C1–Si(s)": [1.88]}, "own_bonds_Å": {"C1–H2": 1.1, "C1–H3": 1.1, "C1–H4": 1.1}, "bader_charge_e": -0.65, "bader_charges_e": {"C1": -0.75, "H2": 0.04, "H3": 0.02, "H4": 0.04}, "work_function_eV": {"the_layer_alone": 5.22, "with_it": 5.06}, "to_the_nearest_spectators_Å": ["H4–I(l) 2.74", "H2–I(l) 2.92", "H2–I(l) 3.05"], "structure_Å": "C1 0.00 0.00 1.76; H2 0.75 -0.65 2.23; H3 0.11 1.01 2.17; H4 -1.00 -0.38 2.01; Si(s) 0.26 0.04 -0.11; I(l) -3.72 -0.53 2.29; I(l) 3.64 -0.29 2.24; I(l) -0.24 -3.54 2.30"}, "notes_on_the_results": {"doubts": ["CH3*, with the layer, moves an atom of the slab by about 0.97 Å, so it doesn't simply lie on the face as that was cut."]}, "run_times": ["a search for a fragment's layers with the learned potential PET-MAD (102 atoms): 2,400 s on 16 vCPUs (AMD EPYC).", "anneals by molecular dynamics, and relaxations with a learned potential, and not DFT (91 atoms): 99 s on one shared H100.", "relaxations with a learned potential, and not DFT, 2 runs (91 to 95 atoms): 1 to 2 s each on one shared H100.", "rev-vdW-DF2 relaxation of a slab in our DFT code, 10 runs (91 to 95 atoms): 82 to 333 s each on 16 vCPUs (AMD EPYC, Intel Xeon).", "rev-vdW-DF2 single point on a slab in our DFT code, with a search for lower electronic states, 3 runs (91 to 95 atoms): 75 to 299 s each on 16 vCPUs (AMD EPYC, Intel Xeon).", "a search for a fragment's poses with the learned potential PET-MAD (88 atoms): 159 s on 16 vCPUs (AMD EPYC).", "a search for a fragment's poses among spectators with the learned potential PET-MAD (95 atoms): 726 s on 16 vCPUs (Intel Xeon).", "r²SCAN+rVV10 single point on a slab in our DFT code, with a search for lower electronic states, 2 runs (91 to 95 atoms): 185 to 192 s each on 16 vCPUs (AMD EPYC).", "optB88-vdW single point on a slab in our DFT code, with a search for lower electronic states, 2 runs (91 to 95 atoms): 39 to 60 s each on 16 vCPUs (AMD EPYC).", "RPBE single point on a slab in our DFT code, with a search for lower electronic states, 2 runs (91 to 95 atoms): 61 to 136 s each on 16 vCPUs (AMD EPYC, Intel Xeon).", "rev-vdW-DF2 force constants of an adsorbate by finite differences in our DFT code (95 atoms): 325 s on 16 vCPUs (AMD EPYC)."]}